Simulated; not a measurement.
{"formula": "La4NiAu", "space_group": "P2_1/m", "property": "magnetic moments under pressure", "method": {"name": "r²SCAN, from cells of slightly less and more volume with the shape and atoms relaxed, at 0 K", "program": "dft", "known_error": "In our tests of r²SCAN on three strongly magnetic metals, the net moment's fall with pressure was within 12% of the measured one in two of them, but three times too small in YFe₂, and in 29 crystals whose d ln m/d ln V was 1 or more, another meta-GGA found no magnetic order in half, and typically differed by a factor of two in the rest."}, "notes": ["The values leave out spin–orbit coupling."], "caution": "The crystal's structure or ground state is in some doubt; see the notes after the results.", "structure": {"cell": {"a": 6.497, "b": 7.279, "c": 8.049, "beta": 108.28}, "sites": [["La", "2e", 0.0608, 0.25, 0.4108], ["La", "2e", 0.0684, 0.25, 0.8744], ["La", "4f", 0.4871, 0.004, 0.2672], ["Ni", "2e", 0.7149, 0.25, 0.5553], ["Au", "2e", 0.7153, 0.25, 0.0546]], "relaxed_in": "r²SCAN", "starting_structure": "a calculated one from the Alexandria database"}, "values": {"log_moment_slope_with_log_volume": 5.35, "hydrostatic_bulk_modulus_GPa": 34.0}, "ground_state": {"method": "r²SCAN", "program": "dft", "energy_above_hull_meV_per_atom": 30, "magnetic_order": "antiferromagnetic"}, "notes_on_the_results": {"notes": ["With 2% less and more volume (steps of 0.02 in ln V), and the shape and atoms relaxed, in the same magnetic order, the pressure changes by +0.70 and −0.66 GPa, which is a bulk modulus of 34.0 GPa. Each 1% of volume changes a by 0.44%, b by 0.45% and c by 0.06%, and the angles too.", "The integral of the spin density's size, which is 0.24 μB per atom, changes by −11.61% when squeezed and by +9.79% when stretched, so d ln m/d ln V is 5.35.", "The remaining notes are on the crystal's structure and ground state.", "DFT often gives a metal weak moments that the real one lacks, so this one's may not be real."]}, "run_times": {"this_property": ["r²SCAN relaxation in a fixed cell, 9 runs (12 atoms, 252 k-points, spin-polarised): from 4.0 min (1 step) to 13 min (5 steps) on 16 vCPUs (Intel Xeon), summing to 78 min."]}}